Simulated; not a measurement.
{"film": "amorphous In–Ga–Zn oxide (In:Ga:Zn = 1:1:4)", "defect": "one added H", "method": "Plane-wave PAW DFT in VASP 6.6.1, with the potentials In_d, Ga_d_GW, Zn, O and H, at 450 eV, in a periodic amorphous cell of about 72 metal atoms, made self-consistent at the one k-point (¼, ¼, ¼). Each run begins with a rough one in PBEsol, which in a charged cell gives a BRMIX warning, as it starts from neutral atoms. Every run is a single point at a structure that r²SCAN relaxed in our DFT code, in a cell that a learned potential had quenched. A defect's structure is a minimum from a search about one site. It needn't be the lowest there, nor its charge the stable one. The cell has one defect for about 100 O, and a uniform background cancels any charge. Its O are matched to the perfect film's by the least movement, which also names any vacant site, and a distance from the defect is from the nearest of that site and its H. r²SCAN and LAK are meta-GGAs, and HSE06 is a screened hybrid. A quadrupole coupling, as NMR sees it, is C_Q = eQV_zz/h, where V_zz is the largest principal value in size of the electric field gradient at the nucleus, with the atoms at rest and no spin. η is that tensor's asymmetry, from 0 to 1, and near 1 the sign of C_Q means little. Q is 2.85783 for ²H, −25.58 for ¹⁷O, 772 for ¹¹⁵In, 107 for ⁷¹Ga and 122 for ⁶⁷Zn, in mb (Pyykkö, Mol. Phys. 116, 1328, 2018), the last good to 8%. The cores are frozen, so their polarisation is left out. The atoms described are any H, any hydroxyl's O, the nearest metal to any H on metal and, where electrons are trapped, the nearby metal or pair of metals whose spheres gain most s electrons in r²SCAN. Beside an H, those must also match the metals that hold the electrons in our DFT code. If that leaves no O or no metal, the most changed one is added, which is that within 4 Å whose 1s level the defect moves most, up or down. In, Ga and Zn count as bonded to O within 2.65, 2.35 and 2.5 Å, and to H within 2.45, 2.2 and 2.25, and H to O within 1.3.", "film's_making": "The film is modelled by 6 cubic, periodic and stoichiometric cells of 156 atoms, with no surface and no hydrogen of their own. A learned potential cooled each from a melt, at 10 K/ps from 1,900 to 700 K, at no pressure. 2 more of this film's cells were dropped for beginning to crystallise. r²SCAN relaxed the cells to zero pressure, though a cube keeps a shear stress of about 1 GPa, and aged them: it put a vacancy (neutral, and +2) or a proton at each O, or a hydride beside each metal atom, relaxed, undid that and relaxed again, and kept any form that was over 0.04 eV lower with no O–O or metal–metal bond. A wider search can still find lower ones. A sputtered or ALD film isn't made so, and its structure may differ.", "known_errors": "Against PySCF's r²SCAN with all electrons in 11 small molecules, the gradients at In, Ga and Zn were on average 10 to 12% too small with the usual potentials, and 2 to 4% with semicore ones, which free the next s and p shells. With either they were about 4% too small at O, and 3% too large at H. In four cells of amorphous InGaZnO₄, semicore potentials raised In's by 10%, Ga's by 9% and Zn's by 4%. No value here is corrected for that. In five defects' cells with the usual potentials, a cutoff of 600 eV or four k-points moved an element's in r²SCAN by under 1% on average. No larger cell was tried, and no second code has repeated a film.", "lab_check": "Against seven measured couplings of Zn, Ga and O in crystalline oxides and hydroxides, r²SCAN's median miss was 20%, which misses our bar of 15%, LAK's 20% and HSE06's 18%. r²SCAN's were 20 to 26% too small at three Ga, 43% at the one Zn, and up to 17% too large at three O. With semicore potentials, which we tried afterwards, its median miss was 18%. We found none at In or H, or in a film.", "series": "Quadrupole couplings: added H atoms in amorphous In–Ga–Zn oxide (In:Ga:Zn = 1:1:4)", "cell": {"name": "cell 6, site 102", "atoms_with_no_defect": "In12 Ga12 Zn48 O84", "side_Å": 12.51, "film's_density_g/cm³": 5.7}, "charge": "−1", "hydrogen_is": "a hydroxyl", "atoms_within_4_Å_of_the_defect_or_described_below,_by_their_numbers_in_this_cell,_xyz_in_Å": "H 156: 0.00 0.00 0.00; O 130: -0.02 -0.96 -0.37; O 80: 0.03 1.30 0.83; Zn 69: -1.24 -1.55 1.18; Zn 59: -0.93 -0.97 -2.16; Zn 54: 1.64 1.95 -0.04; Zn 35: 1.93 -1.63 -0.57; O 103: -2.06 0.66 -1.86; Zn 39: 0.06 0.84 2.75; O 102: -0.08 -1.09 2.78; O 131: 2.95 0.11 -0.55; O 120: -2.71 -0.11 1.29; O 117: 1.08 2.17 -1.95; Zn 68: -0.88 2.34 -2.01; Ga 17: -3.23 0.49 -0.41; In 7: -1.10 3.12 1.12; O 121: 0.40 -0.54 -3.60; Zn 71: 1.67 -1.98 2.62; O 74: 2.20 -2.88 0.95; O 91: 0.60 -3.55 -1.36; Ga 22: 3.78 0.24 1.11; O 149: -3.04 2.50 0.32; Zn 32: -3.59 -2.49 1.06", "about_this_form": ["Its H is bonded as at charge +1, and metals nearby trap the two further electrons. Except in Ga-rich films with no In, such forms nearly always lie over their site's form at +1 in HSE06, even with the Fermi level at the conduction edge.", "The film doesn't go back once this defect is undone, so its changes include a lasting rearrangement."], "nuclei": [{"nucleus": "²H of atom 156", "is": "a hydroxyl's H", "neighbours_(and_how_many_O_each_metal_has)": "nearest O at 1.025 and 1.54 Å; its O has Zn at 2.01 Å (4 O), Zn at 2.06 Å (3 O), Zn at 2.08 Å (5 O)", "C_Q_MHz": {"r²SCAN": 0.143, "LAK": 0.138, "HSE06": 0.142}, "η": {"r²SCAN": 0.04, "LAK": 0.04, "HSE06": 0.04}}, {"nucleus": "¹⁷O of atom 130", "is": "a hydroxyl's O", "neighbours_(and_how_many_O_each_metal_has)": "Zn at 2.01 Å (4 O), Zn at 2.06 Å (3 O), Zn at 2.08 Å (5 O); H at 1.025 Å", "from_the_defect_Å": 1.03, "in_the_perfect_film": "Zn at 1.95 Å (4 O), Zn at 2.00 Å (4 O), Zn at 2.02 Å (5 O), Zn at 2.02 Å (4 O)", "moved_from_there_Å": 0.49, "in_the_perfect_film_in_r²SCAN": {"C_Q_MHz": 1.94, "η": 0.15}, "C_Q_MHz": {"r²SCAN": -2.62, "LAK": -2.9, "HSE06": -2.72}, "η": {"r²SCAN": 0.45, "LAK": 0.39, "HSE06": 0.41}}, {"nucleus": "⁶⁷Zn of atom 69", "is": "a metal with a share of the trapped electrons", "neighbours": "O at 2.03, 2.06 and 2.06 Å; nearest metal Zn at 2.45 Å", "from_the_defect_Å": 2.31, "in_the_perfect_film": "O at 1.93, 1.95, 1.99 and 2.02 Å; nearest metal Zn at 2.96 Å", "moved_from_there_Å": 0.7, "s_electrons_gained_in_r²SCAN": 0.08, "in_the_perfect_film_in_r²SCAN": {"C_Q_MHz": 11.8, "η": 0.77}, "C_Q_MHz": {"r²SCAN": -13.0, "LAK": -14.1, "HSE06": -14.6}, "η": {"r²SCAN": 0.27, "LAK": 0.25, "HSE06": 0.24}}, {"nucleus": "⁶⁷Zn of atom 32", "is": "a metal with a share of the trapped electrons", "neighbours": "O at 2.01, 2.05 and 2.08 Å; nearest metal Zn at 2.44 Å", "from_the_defect_Å": 4.5, "in_the_perfect_film": "O at 1.93, 2.00, 2.04 and 2.09 Å; nearest metal Zn at 2.83 Å", "moved_from_there_Å": 0.19, "s_electrons_gained_in_r²SCAN": 0.07, "in_the_perfect_film_in_r²SCAN": {"C_Q_MHz": 15.9, "η": 0.82}, "C_Q_MHz": {"r²SCAN": 14.7, "LAK": 15.5, "HSE06": 15.8}, "η": {"r²SCAN": 0.7, "LAK": 0.6, "HSE06": 0.58}}], "other_atoms_within_4_Å": {"columns": "the atom (and its neighbours), its distance from the defect in Å, C_Q in MHz in the perfect film in r²SCAN, the same here in r²SCAN, LAK and HSE06, and η here in r²SCAN", "rows": ["O 80 (InZn2, was In2Zn2) 1.54 2.37 2.42 2.30 2.49 0.38", "Zn 59 (4 O) 2.54 -14.9 -9.9 -10.1 -10.2 0.77", "Zn 54 (5 O, was 4 O) 2.55 10.7 18.3 18.8 18.7 0.14", "Zn 35 (5 O) 2.59 16.8 14.8 15.1 14.9 0.25", "O 103 (GaZn3) 2.86 -2.65 -2.82 -2.70 -2.96 0.51", "Zn 39 (4 O) 2.87 22.9 18.2 18.6 18.6 0.33", "O 102 (Zn4) 2.99 1.72 -1.22 -1.18 -1.27 0.29", "O 131 (GaZn3) 3.00 2.90 2.85 2.76 2.89 0.51", "O 120 (Ga2Zn) 3.00 4.49 4.88 4.62 5.06 0.62", "O 117 (Zn4) 3.11 1.17 -1.92 -1.84 -1.98 0.51", "Zn 68 (4 O) 3.21 12.6 11.1 11.3 11.5 0.80", "Ga 17 (5 O) 3.30 11.6 17.6 18.0 18.3 0.46", "In 7 (6 O, was 5 O) 3.49 179 79 79 84 0.57", "O 121 (GaZn3) 3.67 -2.01 -1.92 -1.86 -2.02 0.29", "Zn 71 (4 O) 3.69 6.6 7.9 8.1 8.0 0.71", "O 74 (InZn3) 3.74 -2.39 -1.90 -1.81 -2.04 0.52", "O 91 (Zn4) 3.85 2.01 2.79 2.72 2.85 0.33", "Ga 22 (4 O) 3.94 14.7 19.3 19.5 20.4 0.22", "O 149 (InGaZn2) 3.95 2.25 2.00 1.90 2.10 0.81"]}, "run_times": ["r²SCAN ground state, with core levels and field gradients, in VASP, 2 runs (156 to 157 atoms): 649 to 728 s each on 16 vCPUs (Intel Xeon).", "LAK ground state, with core levels and field gradients, in VASP (157 atoms): 526 s on 16 vCPUs (Intel Xeon).", "HSE06 ground state, with core levels and field gradients, in VASP (157 atoms): 2,804 s on 16 vCPUs (AMD EPYC)."]}